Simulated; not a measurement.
{"formula": "Ba2InAlO5", "space_group": "P6_3/mmc", "property": "phonon spectrum", "method": {"name": "harmonic phonons by finite displacements in r²SCAN", "program": "Our DFT code for the forces and phonopy 4.13 for the interpolation, with our own scripts for the force constants and sums", "known_error": "In our tests of r²SCAN, 11 of 136 crystals with a measured structure had an imaginary mode, and in 7 crystals whose lowest mode was at 20i to 73i cm⁻¹, VASP's lay within 9 cm⁻¹ of it."}, "notes": ["The force constants are from frozen waves at 4 distinct wavevectors, on a superlattice that is at least 11 Å across.", "The LO–TO splitting is from Born charges and ε∞ found by perturbation theory in our DFT code with r²SCAN.", "The zone's boundary is listed only where a wave doubles the cell.", "The dispersion's lines are in the reciprocal axes of the conventional cell, and run from Γ up to the wave that doubles the primitive cell. A point with * is interpolated, which is least sure for the lowest branches, and can make a real mode imaginary. At ζ = 0 the longitudinal modes have their shift for that direction. Only the lowest and the highest modes are listed, and … stands for the rest.", "A negative frequency is an imaginary one.", "The remaining notes are on the crystal's structure and ground state.", "A real form can lie above another if it is made at high pressure or temperature. DFT can also misrank two forms, as r²SCAN puts rutile above anatase, and hcp Co above bcc.", "The gap of an oxide of Zn, Cd, In or tetravalent Sn in r²SCAN is often half the real one."], "caution": "Some of these results are doubtful; see the notes after them.", "structure": {"cell": {"a": 5.86, "c": 19.765}, "sites": [["Ba", "2a", 0, 0, 0], ["Ba", "2c", "1/3", "2/3", 0.25], ["Ba", "4f", "1/3", "2/3", 0.6057], ["In", "4f", "1/3", "2/3", 0.0667], ["Al", "4e", 0, 0, 0.1631], ["O", "2b", 0, 0, 0.25], ["O", "6g", 0.5, 0, 0], ["O", "12k", 0.1633, 0.3266, 0.1338]], "relaxed_in": "r²SCAN", "starting_structure": "a measured one from the Crystallography Open Database"}, "values": {"has_imaginary_modes": true, "most_imaginary_frequency_cm-1": -96, "most_imaginary_at": "Γ", "highest_frequency_cm-1": 1034, "optical_frequencies_at_gamma_cm-1": [-96, -96, -65, -64, -58, -58, 31, 31, 64, 64, 70, 70, 73, 73, 76, 76, 76, 78, 82, 88, 88, 89, 89, 95, 97, 97, 99, 105, 105, 106, 106, 111, 111, 115, 116, 116, 117, 122, 122, 133, 133, 136, 156, 156, 157, 187, 207, 207, 207, 215, 215, 221, 221, 222, 222, 234, 267, 267, 271, 271, 284, 284, 284, 295, 295, 302, 302, 309, 309, 361, 369, 376, 399, 399, 403, 403, 422, 422, 424, 426, 426, 436, 449, 500, 500, 500, 500, 567, 572, 648, 667, 744, 744, 745, 745, 745, 745, 745, 745, 774, 788, 816, 817, 1008, 1034], "frequencies_at_zone_boundary_cm-1": {"M": [-94, -82, -60, -34, 59, 65, 70, 70, 72, 72, 72, 75, 76, 79, 79, 79, 82, 87, 88, 88, 93, 96, 96, 99, 102, 103, 105, 105, 106, 109, 126, 132, 134, 139, 147, 151, 159, 160, 163, 172, 172, 184, 187, 189, 201, 202, 202, 202, 204, 210, 211, 211, 216, 218, 225, 227, 228, 235, 243, 248, 255, 256, 266, 272, 278, 280, 280, 282, 306, 313, 315, 347, 358, 369, 370, 382, 386, 400, 403, 411, 425, 428, 431, 439, 463, 467, 500, 500, 556, 563, 574, 578, 613, 614, 737, 737, 743, 744, 744, 744, 788, 789, 808, 815, 818, 826, 1001, 1003], "L": [-89, -89, -50, -50, 64, 64, 71, 71, 72, 72, 73, 73, 77, 77, 82, 82, 85, 85, 88, 88, 94, 94, 98, 98, 102, 102, 104, 104, 107, 107, 128, 128, 138, 138, 145, 145, 160, 160, 174, 174, 181, 181, 188, 188, 189, 189, 202, 202, 211, 211, 211, 211, 216, 216, 225, 225, 234, 234, 250, 250, 251, 251, 274, 274, 275, 275, 280, 280, 308, 308, 334, 334, 357, 357, 381, 381, 400, 400, 401, 401, 426, 426, 435, 435, 465, 465, 500, 500, 559, 559, 577, 577, 613, 613, 737, 737, 744, 744, 744, 744, 788, 788, 810, 810, 823, 823, 1002, 1002], "A": [-82, -82, -82, -82, -64, -64, 23, 23, 23, 23, 52, 52, 62, 62, 62, 62, 77, 77, 83, 83, 83, 83, 85, 85, 85, 85, 101, 101, 101, 101, 102, 102, 113, 113, 116, 116, 116, 116, 116, 116, 117, 117, 146, 146, 146, 146, 158, 158, 197, 197, 211, 211, 211, 211, 222, 222, 222, 222, 269, 269, 269, 269, 277, 277, 289, 289, 289, 289, 306, 306, 306, 306, 368, 368, 401, 401, 401, 401, 424, 424, 424, 424, 427, 427, 452, 452, 500, 500, 500, 500, 569, 569, 667, 667, 744, 744, 744, 744, 745, 745, 745, 745, 787, 787, 817, 817, 1034, 1034]}, "dispersion_cm-1": {"(ζ, 0, 0)": {"ζ = 0": [-96, -96, -65, -64, -58, -58, 0, 0, 0, 31, 31, 64, 64, 70, 70, 73, 73, 76, 76, 76, 78, 82, 88, "…", 804, 816, 817, 1008, 1034], "ζ = 1/4*": [-95, -75, -69, -46, 42, 45, 45, 55, 64, 65, 65, 72, 75, 77, 78, "…", 806, 810, 823, 1004, 1013], "ζ = 1/2": [-94, -82, -60, -34, 59, 65, 70, 70, 72, 72, 72, 75, 76, 79, 79, "…", 815, 818, 826, 1001, 1003]}, "(ζ, ζ, 0)": {"ζ = 0": [-96, -96, -65, -64, -58, -58, 0, 0, 0, 31, 31, 64, 64, 70, 70, 73, 73, 76, 76, 76, 78, 82, 88, "…", 804, 816, 817, 1008, 1034], "ζ = 1/3*": [-83, -83, -42, -42, 62, 63, 71, 71, 71, 71, 72, 72, 79, 83, 87, 87, 88, 91, 91, 92, 93, 99, "…", 789, 812, 812, 819, 819, 1000, 1001], "ζ = 1/2": [-94, -82, -60, -34, 59, 65, 70, 70, 72, 72, 72, 75, 76, 79, 79, "…", 815, 818, 826, 1001, 1003]}, "(0, 0, ζ)": {"ζ = 0": [-96, -96, -65, -64, -58, -58, 0, 0, 0, 31, 31, 64, 64, 70, 70, 73, 73, 76, 76, 76, 78, 82, 88, 88, 89, 89, "…", 787, 788, 816, 817, 1034, 1034], "ζ = 1/4*": [-93, -93, -67, -67, -65, -64, 12, 12, 27, 30, 30, 59, 59, 69, 69, 72, 76, 78, 78, 78, 80, 80, 87, 87, 88, 88, "…", 787, 788, 816, 817, 1034, 1034], "ζ = 1/2": [-82, -82, -82, -82, -64, -64, 23, 23, 23, 23, 52, 52, 62, 62, 62, 62, 77, 77, 83, 83, 83, 83, 85, 85, 85, 85, 101, 101, 101, 101, 102, 102, 113, 113, 116, 116, 116, 116, 116, 116, 117, 117, 146, 146, 146, 146, "…", 744, 744, 744, 744, 745, 745, 745, 745, 787, 787, 817, 817, 1034, 1034]}}, "density_of_states": {"bin_width_cm-1": 100, "percent_of_modes": [18, 23, 18, 8, 9, 5, 2, 8, 3, 0, 2], "percent_imaginary": 3.9}, "mean_frequency_cm-1": null, "zero_point_energy_meV_per_atom": null, "vibrational_entropy_J_per_K_mol_atoms": null, "isochoric_heat_capacity_J_per_K_mol_atoms": null}, "ground_state": {"method": "r²SCAN", "program": "our DFT code", "energy_above_hull_meV_per_atom": 18, "magnetic_order": "none"}, "notes_on_the_results": {"notes": ["There are imaginary modes at 4 of the 4 wavevectors that were calculated. The lowest calculated mode is 96i cm⁻¹ at Γ. It has 89% of its kinetic energy on O and 10% on Ba. O moves furthest. So the crystal would distort at 0 K, unless zero-point motion prevents it. Heat can make such a structure stable, which harmonic phonons can't show.", "The optical frequencies at Γ are without the shift of the longitudinal modes, which takes none above the highest.", "The sums over the modes don't count as values, since they need every mode to be real. With every imaginary mode, which is 3.9% of all, taken as a real one of the same size, the sums over the zone give a mean frequency of 305 cm⁻¹, a zero-point energy of 56.7 meV per atom, and at 298 K an entropy of 26.2 and a heat capacity of 20.1 J/(K·mol of atoms). The lowest gap in the spectrum runs from 467 to 499 cm⁻¹.", "The remaining notes are on the crystal's structure and ground state.", "The crystal lies 18 meV per atom above another structure of this formula, one built by analogy with a form of Ba₂InGaO₅, in space group Imma."]}, "run_times": {"this_property": ["Our DFT code, r²SCAN single point (36 atoms, 72 k-points): 38 s on 4 vCPUs (AMD EPYC).", "Our DFT code, r²SCAN single point, 62 runs: from 41 s (36 atoms, 72 k-points) to 2.2 min (72 atoms, 36 k-points) on 16 vCPUs (AMD EPYC), summing to 74 min.", "Our DFT code, r²SCAN DFPT permittivity and Born charges with their ground state (36 atoms, 50 k-points, further k-points of its own for the field's response): 49 s on 16 vCPUs (AMD EPYC).", "phonopy, phonon spectrum and thermal properties from given force constants (36 atoms): 6 s on 4 vCPUs (AMD EPYC).", "phonopy, phonon density of states from given force constants (36 atoms): 3 s on 4 vCPUs (AMD EPYC).", "phonopy, phonon dispersion from given force constants (36 atoms): 3 s on 4 vCPUs (AMD EPYC).", "Together these used 20 vCPU-hours."]}}